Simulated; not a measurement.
{"formula": "HfCo4Pd", "space_group": "F-43m", "property": "optical response and colour of a metal", "method": {"name": "r²SCAN", "program": "dft", "known_error": "In our tests on 21 metals, its reflectance near 633 nm missed the measured one by 4 percentage points in the median, but by 19 to 28 in copper, TiN and AuAl₂, and in an earlier test by 38 in VN."}, "notes": ["The spectrum is that of independent particles, without local fields or spin–orbit coupling. The free electrons' damping isn't calculated, but taken as 0.1 eV. The transitions between bands are smeared by 0.1 eV, and their lifetimes, which would smooth peaks and dips, are left out.", "A reflectance is a flat surface's at normal incidence, and the colour is that of its mirror reflection in daylight. They and ε are means over polarisations. The film is free-standing and has that mean ε, and the sunlight is AM1.5G. The sphere is far smaller than the wavelength, and a value for a range is a mean over photon energy. The dip is the lowest clear local minimum from 390 to 750 nm, and its place is only rough.", "These are the figures of the magnetic order that is given, and can change much with that order. The plasma energy and colour can be far off if the moments are false.", "The lowest plasmon is taken as the first energy at which ε₁ rises through zero with an ε₂ under 2, or under 5 if that zero is sharp. The strongest peak of energy loss can lie far higher. Over 8 eV ε₁ often grazes zero, so the plasmon can be many eV wide, and another zero could have counted. Its energy hasn't been tested against measurement.", "The remaining notes are on the crystal's structure and ground state.", "r²SCAN puts the magnetic metals Cr, Fe and Co too low in energy beside many of their compounds, so one that has been made can seem unstable, most of all where that element is among its competing phases.", "r²SCAN can give a metal moments that are too large, or that the real one lacks, and can choose the wrong order."], "values": {"unscreened_plasma_energy_of_free_electrons_eV": 3.69, "lowest_plasmon_eV": 9.35, "interband_onset_eV": null, "reflectance_percent": {"450 nm": 52, "550 nm": 56, "633 nm": 60, "650 nm": 63}, "permittivity_at_633_nm": {"ε1": -6.4, "ε2": 18}, "dip_in_reflectance": {"wavelength_nm": 470, "reflectance_percent": 52}, "interband_ε2": {"0.5 eV": 75, "0.75 eV": 59, "1 eV": 64, "1.25 eV": 47, "1.5 eV": 38, "2 eV": 18, "3 eV": 17, "5 eV": 9.4}, "plasmonic_quality_−ε1/ε2_at_633_nm": 0.36, "colour_CIELAB": {"L*": 80, "a*": 0, "b*": 3, "C*": 3}, "sunlight_absorbed_by_an_opaque_piece_percent": 36, "daylight_through_a_10_nm_film_percent": 23, "absorption_of_a_small_sphere_in_water_um2_per_um3": {"400 to 700 nm": 15, "700 to 1350 nm": 3.4}, "mean_interband_ε2_from_800_to_2500_nm": 55}, "structure": {"cell": {"a": 6.775}, "sites": [["Hf", "4a", 0, 0, 0], ["Co", "16e", 0.6252, 0.6252, 0.6252], ["Pd", "4c", 0.25, 0.25, 0.25]], "relaxed_in": "r²SCAN", "starting_structure": "a calculated one from the Alexandria database"}, "ground_state": {"method": "r²SCAN", "program": "dft", "energy_above_hull_meV_per_atom": 70, "magnetic_order": "ferromagnetic"}, "notes_on_the_results": {"notes": ["The mean ε₁ first rises through zero at 0.69 eV, but with an ε₂ of 62 that is too damped to count as a plasmon. The lowest zero that is sharp, or has little loss, is the plasmon at 9.35 eV.", "The mean ε₂ of the transitions between bands is already over 1 at 0.3 eV, the lowest energy that is looked at, so no onset is given. A clear window, in which it stays under 1 just above the plasmon, is looked for only where the plasmon lies under 5 eV.", "The absorption of a small sphere of it in water has no strong, clear peak between 0.5 and 5 eV, but rises to 57 μm² per μm³ by 5 eV. The sphere's plasmon needs ε₁ near −3.5 and a small ε₂."]}, "run_times": {"this_property": ["r²SCAN single point with independent-particle optics (6 atoms, 11×11×11 k-mesh, 116 bands, k·p interpolation between the k-points, spin-polarised): 94 s on 4 vCPUs (AMD EPYC)."]}}